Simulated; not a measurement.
{"formula": "CaNi2Ge2", "space_group": "I4/mmm", "property": "surface energy and work function", "of": {"face": "(1 0 1)", "terminations": ["Ca, with Ni at 0.94 Å beneath it as cut", "Ni, with Ge at 0.44 Å beneath it as cut"]}, "method": {"name": "r²SCAN on a slab", "program": "dft", "known_error": "In our r²SCAN tests, work functions were 0.2 eV too low on average and up to 0.7 (37 faces of 16 crystals), and five elements' mean surface energies within 21% of measurement; compounds' are untested."}, "notes": ["The slab has no spin, so any moment that Ni would take up at the face is left out.", "The surface stress is rough: in our test on one face of a metal, it went from 0.8 to 1.9 N/m with the mesh and the thickness.", "The cut breaks 18.3 Ca–Ge (3.15 Å), 18.3 Ca–Ni (3.22 Å), 9.2 Ni–Ge (2.34 Å) and 9.2 Ni–Ni (2.86 Å) bonds per nm², for the two new faces together.", "The slab's two sides differ, so its energy and stress are their means, and any pair of numbers is in the order of the terminations.", "The slab is bare and stoichiometric. A learned potential (PET-OMat) chose its cut and starting positions, from which r²SCAN relaxed it, with its middle held. A reconstruction may have been missed, and no other thickness was tried."], "structure": {"cell": {"a": 4.044, "c": 9.999}, "sites": [["Ca", "2a", 0, 0, 0], ["Ni", "4d", 0, 0.5, 0.25], ["Ge", "4e", 0, 0, 0.3683]], "relaxed_in": "r²SCAN", "starting_structure": "a calculated one from the Materials Project", "slab": {"atoms": 20, "thickness_A": 15.0, "surface_cell": {"a": 4.04, "b": 5.76, "gamma": 110.6}}}, "values": {"mean_surface_energy_J_per_m2": 1.33, "work_function_eV": [2.35, 4.87], "mean_tensile_surface_stress_averaged_over_directions_N_per_m": 0.5, "outer_atoms_move_out_from_slab_middle_A": [{"Ca": -0.21}, {"Ni": -0.44}]}, "ground_state": {"method": "r²SCAN", "program": "dft", "energy_above_hull_meV_per_atom": 0, "magnetic_order": "none"}, "notes_on_the_results": {"notes": ["Another cut of this face gives 1.3 J/m²."]}, "run_times": {"this_property": ["The learned potential PET-OMat, first guess at the structure, which DFT may not use (5 atoms): 12 s on 4 vCPUs (Intel Xeon).", "The learned potential PET-OMat, screening and relaxations of candidate slabs, 3 runs (at most 112 atoms): from 55 s (1 face) to 2.8 min (12 faces) on 16 vCPUs (AMD EPYC), summing to 5.0 min.", "r²SCAN relaxation in a fixed cell, 2 runs (cell with vacuum): 30 s (15 atoms, 81 k-points, 4 steps) and 4.4 min (30 atoms, 45 k-points, 5 steps) on 4 vCPUs (Intel Xeon).", "r²SCAN relaxation in a fixed cell (30 atoms, 45 k-points, cell with vacuum, 4 steps): 4 s on one H100 GPU.", "r²SCAN relaxation in a fixed cell, 2 runs (cell with vacuum): 61 s (20 atoms, 81 k-points, 4 steps) and 88 s (40 atoms, 36 k-points, 5 steps) on 16 vCPUs.", "r²SCAN single point, 4 runs: from 45 s (10 atoms, 1,512 k-points) to 93 s (40 atoms, 84 k-points, cell with vacuum) on 16 vCPUs (AMD EPYC), summing to 4.4 min.", "r²SCAN single point, 6 runs: from 20 s (5 atoms, 2,548 k-points) to 93 s (30 atoms, 98 k-points, cell with vacuum) on 4 vCPUs, summing to 5.8 min.", "Together these used 3.9 vCPU-hours and 4 s of an H100.", "These runs were for 5 cuts of its faces together."]}}